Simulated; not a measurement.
{"formula": "Rb2Ni3F8", "space_group": "C2/m", "property": "refractive index and optical absorption", "method": {"name": "r²SCAN+U by independent particles, moved to HSE06's gap, without excitons, local fields, phonons or spin–orbit coupling", "program": "dft", "known_error": "We have no test on magnets, and in our tests on 54 other crystals with direct gaps over 1.2 eV, it missed the refractive index measured below the gap by 3% on average."}, "notes": ["In a magnet one shift for all transitions is crude, and those within an ion's own shell, which colour many such crystals, are missing.", "The onsets share the error of HSE06's gap. In our tests on 44 magnetic insulators of 3d metals, HSE06 missed the measured gap, mostly an edge of absorption, by 0.7 eV on average, and was usually too wide.", "Coordinates of k are in the reciprocal axes of the conventional cell.", "The remaining notes are on the crystal's structure and ground state.", "In our tests on five chlorides and bromides, the gap in r²SCAN with a U was up to 1.5 eV too narrow. We have tested no fluoride, whose gap may be several eV too narrow.", "r²SCAN+U can choose the wrong magnetic order, or give one to a crystal that really has none."], "caution": "The crystal's structure or ground state is in some doubt; see the notes after the results.", "structure": {"cell": {"a": 13.051, "b": 6.219, "c": 5.345, "beta": 108.12}, "sites": [["Rb", "4i", 0.2727, 0, 0.8244], ["Ni", "2a", 0, 0, 0], ["Ni", "4h", 0, 0.2557, 0.5], ["F", "4i", 0.0849, 0, 0.398], ["F", "4i", 0.4058, 0, 0.5346], ["F", "8j", 0.085, 0.2199, 0.8785]], "relaxed_in": "r²SCAN+U (U = 2.4 eV on Ni)", "starting_structure": "a calculated one from the Alexandria database"}, "values": {"refractive_index_at_long_wavelengths": 1.46, "electronic_permittivity": 2.13, "refractive_index_at_589_nm": 1.47, "refractive_index_at_589_nm_by_polarisation": {"nearly perpendicular to the bc plane": 1.46, "at 3° from c": 1.47, "along b": 1.47}, "birefringence_at_long_wavelengths": 0.012, "birefringence_at_589_nm": 0.012, "abbe_number": 77, "onset_of_direct_absorption_at_1_per_μm_eV": 6.38, "onset_above_band_gap_eV": 0.46, "onset_of_direct_absorption_at_10_per_μm_eV": 7.91, "direct_absorption_at_589_nm_per_μm": 0, "efficiency_of_an_ideal_solar_cell_0.5_μm_thick_by_direct_absorption_percent": 0.0}, "ground_state": {"method": "r²SCAN+U", "program": "dft", "energy_above_hull_meV_per_atom": 57, "magnetic_order": "ferromagnetic", "kind_of_order_is_decided_in_this_method": false}, "notes_on_the_results": {"notes": ["Every transition is moved up by 1.12 eV, which makes the least direct gap 5.98 eV, as in HSE06. The band gap in HSE06 is 5.93 eV, and without phonons nothing is absorbed between the two.", "The transition across r²SCAN+U's least direct gap, at a point near k = (0, 0.22, 0.5), is forbidden or nearly so: its Kane energy 2|p|²/m is under 0.01 eV. No transition at that point up to 3.0 eV higher has a mean Kane energy of 1 eV.", "Direct absorption that is under 1 per μm, but can still matter in a thick piece, begins at the least direct gap of 5.98 eV.", "The polarisations' onsets lie close together: their spread, from where one reaches 1 per μm to where all do, is 0.06 eV.", "Up to 13 eV, the mean ε₂, smoothed by 0.1 eV, has peaks of 0.16 at 6.8 eV, 1.5 at 9.1 eV and 1.4 at 9.9 eV.", "The remaining notes are on the crystal's structure and ground state.", "The magnetic order is undecided, since the lowest states are too close to rank with confidence.", "The gap depends on the order: in r²SCAN+U and on the same k-points, another state, with opposed spins and no net moment, has a gap that is 0.12 eV wider."]}, "run_times": {"this_property": ["HSE06 single point with band energies (13 atoms, 30 k-points, bands at 6 k-points, spin-polarised): 63 s on 16 vCPUs (Intel Xeon).", "r²SCAN+U single point with independent-particle optics (13 atoms, 216 k-points, 108-point k-mesh for the optics, 125 bands, k·p interpolation between the k-points, spin-polarised): 75 s on 16 vCPUs (Intel Xeon).", "r²SCAN+U single point with independent-particle optics (13 atoms, 216 k-points, 1 k-point for the optics, 42 empty bands, spin-polarised): 67 s on 16 vCPUs (Intel Xeon).", "Together these used 55 vCPU-minutes."]}}